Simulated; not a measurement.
{"formula": "EuO", "space_group": "Fm-3m", "property": "the elastic constants, and the bulk, shear and Young's moduli", "method": {"name": "small strains, starting from the crystal as relaxed in rev-vdW-DF2", "program": "VASP 6.6.1", "run_in": "rev-vdW-DF2", "as_run": ["VASP strained the relaxed crystal, in rev-vdW-DF2."], "in_general": "The cell is strained slightly along each independent direction, its atoms are relaxed, and the elastic constants are read from the stresses, in the ground state's own method and magnetic order. The moduli are Hill's means for a dense polycrystal at 0 K. They say how a perfect crystal gives at first, and nothing of when it yields or breaks. Our DFT code, VASP or ABINIT gives the forces and stresses, and our own scripts fit the constants to them. Outside our DFT code they also relax the atoms, and they correct VASP's stress for its cutoff.", "caveats": ["The ground state's runs didn't search the filling of the open d or f shell, so a state of lower energy, perhaps with a gap, may have been missed."]}, "notes": ["VASP strained the relaxed crystal, in rev-vdW-DF2."], "values": {"bulk_modulus_in_GPa": 107, "shear_modulus_in_GPa": 68, "Young's_modulus_in_GPa": 168}, "structure": {"cell": {"a": 5.016}, "sites": [["Eu", "4a", 0, 0, 0], ["O", "4b", 0.5, 0.5, 0.5]], "relaxed_in": "rev-vdW-DF2", "starting_structure": "a measured one from the Crystallography Open Database"}, "notes_on_the_results": {"notes": ["Elastic constants in GPa (atoms relaxed under strains of about 2%): C₁₁ = 226, C₁₂ = 46.9, C₄₄ = 56.0.", "A polycrystal, by Hill's mean: bulk modulus 107 GPa, shear modulus 67.7 GPa, Young's modulus 168 GPa, Poisson's ratio 0.24."]}, "run_times": {"this_calculation": ["The learned potential PET-OMat, finite-difference Hessian to precondition DFT's relaxation, 3 runs (2 atoms): 1 s each on 4 vCPUs (AMD EPYC), summing to 3 s.", "VASP, rev-vdW-DF2 relaxation in a fixed cell for the elastic constants, 3 runs (2 atoms, 23×23×23 k-mesh, spin-polarised, 1 step): 86 s to 11 min each on 16 vCPUs (AMD EPYC), summing to 18 min.", "Together these used 4.7 vCPU-hours."]}}